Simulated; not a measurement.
{"formula": "Mg3TeSe2", "space_group": "Cc", "property": "point defect", "of": {"defect": "Mg vacancy", "site": ["Mg", "4a", 0.031, 0.4057, 0.0222]}, "method": {"name": "HSE06 supercell at one k-point, with the atoms held where r²SCAN+rVV10 left them after a search in PBEsol, and corrected for its size", "program": "VASP 6.6.1, with our DFT code for the band gap and the permittivities, and pydefect 0.10.1 for the correction", "known_error": "This sort of defect wasn't checked systematically, but donors' levels deeper than 0.1 eV were 0.3 eV from measured ones on average, and anion vacancies' 0.5 eV."}, "notes": ["Charges from +4 to −2 were calculated, in a supercell of 48 atoms whose images lie 11.4 Å apart. There, at one mean-value k-point, away from Γ, VASP relaxed 55 defect structures with PBEsol, and then, with r²SCAN+rVV10, the best at each charge that the defect held. A relaxation stops, often at its first step in the second functional, once it is predicted to gain under 4 meV more in the first or 8 meV in the second, and that gain is counted. One that runs out of steps may have up to 50 meV left. The size correction (after Kumagai and Oba) uses a static permittivity of 6.9 to 7.0 by axis. Of three sites it is on the one that is lowest at a charge of −2, by 0.02 and 0.05 eV in PBEsol. Its other charges were started only there, and on another site its levels may differ.", "The remaining notes are on the crystal's structure and ground state.", "The gap in r²SCAN+rVV10 is typically 20 to 30% too narrow, by our tests.", "With spin–orbit coupling a gap in r²SCAN+rVV10 is usually too narrow, so it needn't be nearer the real one than the gap without."], "caution": "Some of these results are doubtful; see the notes after them.", "structure": {"cell": {"a": 7.461, "b": 12.939, "c": 7.452, "beta": 109.3}, "sites": [["Mg", "4a", 0, 0.0824, 0], ["Mg", "4a", 0.0262, 0.239, 0.5018], ["Mg", "4a", 0.031, 0.4057, 0.0222], ["Te", "4a", 0.3934, 0.086, 0.1308], ["Se", "4a", 0.3928, 0.2544, 0.6339], ["Se", "4a", 0.3947, 0.4175, 0.1332]], "relaxed_in": "r²SCAN+rVV10", "starting_structure": "a calculated one from the Alexandria database"}, "values": {"host_band_gap_eV": 3.24, "stable_charges": [2, 0, -1, -2], "transition_levels": [{"charges": "+2/0", "above_valence_band_eV": 0.78, "below_conduction_band_eV": 2.46}, {"charges": "0/-1", "above_valence_band_eV": 1.25, "below_conduction_band_eV": 1.99}, {"charges": "-1/-2", "above_valence_band_eV": 1.72, "below_conduction_band_eV": 1.53}]}, "ground_state": {"method": "r²SCAN+rVV10", "program": "our DFT code", "energy_above_hull_meV_per_atom": 27, "magnetic_order": "none"}, "notes_on_the_results": {"notes": ["VASP then ran HSE06 on six of the defect's structures and on the perfect cell, with the atoms held. Those are the states that were stable in r²SCAN or might become so, and the hybrid hasn't tested any other charge. The valence-band top is the perfect cell's highest level, moved by r²SCAN's step from its k-point to the true top, and the gap of 3.2 eV is HSE06's by our DFT code. These values leave out spin–orbit coupling, which narrows the ground state's gap by 0.13 eV.", "As the Fermi level rises through the gap, the defect's charge goes from +2 to 0, then −1, then −2. (+2/0) lies 0.78 eV above the valence-band top and 2.46 eV below the conduction-band bottom. It takes more than one electron at once (negative U), and there the charge +1 lies 0.28 eV higher. (0/−1) lies 1.25 eV above the valence-band top and 1.99 eV below the conduction-band bottom. (−1/−2) lies 1.72 eV above the valence-band top and 1.53 eV below the conduction-band bottom.", "Counting from the valence-band top, the study from r²SCAN+rVV10's energies, in the same gap, has (+2/0) at 0.68 eV; (0/−1) at 1.09 eV; (−1/−2) at 1.79 eV.", "At a charge of −2, its 2 nearest Se (at first 2.57 Å away) move about 0.05 Å inwards, and its 2 nearest Te (at first 2.77 Å away) move about 0.2 Å inwards. At a charge of −1, with one unpaired electron and 83% of the atoms' spin on two Te, its 2 nearest Se (at first 2.57 Å away) move about 0.05 Å inwards, and its 2 nearest Te (at first 2.77 Å away) move about 0.3 Å inwards. At a charge of 0, its 2 nearest Se (at first 2.57 Å away) move about 0.05 Å inwards, and its 2 nearest Te (at first 2.77 Å away) move by 0.3 to 0.7 Å inwards, and two Te have formed a bond of 2.88 Å. At a charge of +2, one Te atom nearby moves 3.3 Å, into the empty site, and then has 2 Se at 2.81 Å and 1 Te at 2.89 Å.", "At a charge of 0 at least one starting structure didn't settle, or rearranged the whole cell, and is left out. At a charge of 0 or above, the vacancy's holes can bond the anions around it in many ways. So further starting structures brought those anions together, or moved one towards the empty site. The most promising new structures, if any, were also relaxed in r²SCAN+rVV10, and count where it finds them clearly lower. A still lower one isn't ruled out.", "At a charge of +2 it has in effect become Te on Mg's site beside a vacancy of Te. No barrier to that change was calculated, so a plain vacancy may persist, with other levels. Only the nearest neighbours are listed, so longer bonds may be left out.", "HSE06 often makes so wide a gap too narrow, by a few tenths of an eV or, in the widest, by over 2 eV, so levels may lie further from one edge or both than is given, and one just inside the true gap may be missed."]}, "run_times": {"this_property": ["Our DFT code, r²SCAN single point, 2 runs (12 atoms): 14 s (3×3×3 k-mesh) and 37 s (5×5×5 k-mesh) on 4 vCPUs (AMD EPYC).", "Our DFT code, r²SCAN single point with band energies (12 atoms, 3×3×3 k-mesh, bands at 77 k-points): 17 s on 16 vCPUs (AMD EPYC).", "Our DFT code, r²SCAN single point with band energies, 2 runs (12 atoms): 19 s (3×3×3 k-mesh, bands at 10 k-points) and 27 s (4×4×4 k-mesh, bands at 4 k-points) on 4 vCPUs (AMD EPYC).", "Our DFT code, HSE06 single point with band energies (12 atoms, 3×3×3 k-mesh, bands at 2 k-points): 2.1 min on 16 vCPUs (AMD EPYC).", "Our DFT code, r²SCAN DFPT Γ-point phonons, permittivity and Born charges with their ground state (12 atoms, 3×3×3 k-mesh, further k-points of its own for the field's response): 74 s on 16 vCPUs (AMD EPYC).", "pydefect, finite-size charge corrections, 53 runs: 2 to 3 s each on 4 vCPUs (AMD EPYC), summing to 2.2 min.", "Its runs, timed or not, include those on the perfect crystal, and the semilocal search for the defect's structures."]}}